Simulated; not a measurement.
{"formula": "NaUTiO5", "space_group": "C2/c", "property": "refractive index and optical absorption", "method": {"name": "r²SCAN+U by independent particles, moved to HSE06's gap, without excitons, local fields, phonons or spin–orbit coupling", "program": "dft", "known_error": "We have no test on magnets, and in our tests on 54 other crystals with direct gaps over 1.2 eV, it missed the refractive index measured below the gap by 3% on average."}, "notes": ["In a magnet one shift for all transitions is crude, and those within an ion's own shell, which colour many such crystals, are missing. With uranium, spin–orbit coupling could lower the edge by anything from almost nothing to about 1.2 eV, and no value from this spectrum is corrected for that. If p, d or f levels of uranium form a band edge, spin–orbit coupling mixes them, which can brighten a weak or forbidden transition, though not one that parity forbids, and can shrink the spread between polarisations. r²SCAN+U misplaces the f levels of uranium, so the transitions from or to them are unreliable.", "Spin–orbit coupling, which is left out, splits a partly filled f shell, and may change the gap and this spectrum markedly.", "The onsets share the error of HSE06's gap. We have no test on such magnets, and in our tests on four magnetic dioxides of actinides HSE06 missed the measured gap by 0.3 eV on average.", "Coordinates of k are in the reciprocal axes of the conventional cell.", "The remaining notes are on the crystal's structure and ground state.", "The ground state's moments on uranium are the spins alone, without the orbital moments that spin–orbit coupling brings. The real moments on uranium, and their order, may be quite different, or they may vanish.", "In our tests on UO₂, CeO₂ and CeF₃, the gap in r²SCAN+U was about 1 to 3 eV too narrow (against the measured gaps in Chen and Kaltsoyannis, J. Phys. Chem. C 126, 11426, 2022; Lukens et al., Chemical Science, 2023; and Itoh et al., Journal of Luminescence, 2009).", "With spin–orbit coupling a gap in r²SCAN+U is usually too narrow, so it needn't be nearer the real one than the gap without.", "r²SCAN+U can choose the wrong magnetic order, or give one to a crystal that really has none."], "caution": "Some of these results are doubtful; see the notes after them.", "structure": {"cell": {"a": 7.843, "b": 9.209, "c": 7.997, "beta": 116.92}, "sites": [["Na", "4e", 0, 0.3214, 0.25], ["U", "4a", 0, 0, 0], ["Ti", "4e", 0, 0.6602, 0.25], ["O", "4e", 0, 0.0716, 0.25], ["O", "8f", 0.0466, 0.2262, 0.5877], ["O", "8f", 0.1943, 0.4659, 0.8758]], "relaxed_in": "r²SCAN+U (U = 1 eV on uranium and 1.4 eV on Ti)", "starting_structure": "a calculated one from the Alexandria database"}, "values": {"refractive_index_at_long_wavelengths": 1.89, "electronic_permittivity": 3.58, "refractive_index_at_589_nm": 1.93, "refractive_index_at_589_nm_by_polarisation": {"at 17° from a": 1.91, "along b": 1.94, "at 10° from c": 1.96}, "birefringence_at_long_wavelengths": 0.044, "birefringence_at_589_nm": 0.048, "abbe_number": 29, "onset_of_direct_absorption_at_1_per_μm_eV": 5.22, "onset_above_band_gap_eV": 1.36, "onset_of_direct_absorption_at_10_per_μm_eV": 5.41, "direct_absorption_at_589_nm_per_μm": 0, "efficiency_of_an_ideal_solar_cell_0.5_μm_thick_by_direct_absorption_percent": 0.0}, "ground_state": {"method": "r²SCAN+U", "program": "dft", "energy_above_hull_meV_per_atom": 37, "magnetic_order": "antiferromagnetic"}, "notes_on_the_results": {"notes": ["Every transition is moved up by 1.31 eV, which makes the least direct gap 3.86 eV, as in HSE06. That is also its band gap.", "The transition across r²SCAN+U's least direct gap, at the zone-boundary point k = (0.5, 0.5, 0), is forbidden or nearly so: its Kane energy 2|p|²/m is under 0.01 eV. No transition at that point up to 3.0 eV higher has a mean Kane energy of 1 eV.", "Direct absorption that is under 1 per μm, but can still matter in a thick piece, begins at the least direct gap of 3.86 eV.", "Some polarisation reaches 1 per μm at 4.90 eV, but from 4.97 to 5.20 eV none does, and only at 5.28 eV do they all. The first polarisation lies along c and the last at 40° from c, 38° apart. In between, the strongest absorption falls back to 0.27 per μm, at 5.06 eV.", "Up to 11 eV, the mean ε₂, smoothed by 0.1 eV, has peaks of 4.1 at 5.8 eV and 6.2 at 8.5 eV.", "A weaker band lies below the main absorption, and the onset at 1 per μm may be either's."]}, "run_times": {"this_property": ["HSE06 single point with band energies, 2 runs (16 atoms, 30 k-points, spin-polarised): 3.2 min (bands at 6 k-points) and 4.2 min (bands at 8 k-points) on 16 vCPUs (AMD EPYC).", "PBEsol+U single point, 2 runs (16 atoms, 12 k-points, spin-polarised): 12 to 22 s each on 4 vCPUs (Intel Xeon).", "PBEsol+U search for the lowest filling of the orbitals (16 atoms, 12 k-points, spin-polarised, light settings): 40 s on 4 vCPUs (Intel Xeon).", "r²SCAN+U single point with independent-particle optics, 2 runs (16 atoms, 144 k-points, spin-polarised): 40 s (1 k-point for the optics, 61 empty bands) and 19 min (87 empty bands, k·p interpolation between the k-points) on 16 vCPUs.", "Together these used 7.2 vCPU-hours."]}}